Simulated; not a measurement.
{"formula": "MnAu4Zn3", "space_group": "I4/mmm", "property": "magnetic moments under pressure", "method": {"name": "r²SCAN, from cells of slightly less and more volume with the shape and atoms relaxed, at 0 K", "program": "dft", "known_error": "In our tests of r²SCAN on three strongly magnetic metals, the net moment's fall with pressure was within 12% of the measured one in two of them, but three times too small in YFe₂, and in 29 crystals whose d ln m/d ln V was 1 or more, another meta-GGA found no magnetic order in half, and typically differed by a factor of two in the rest."}, "notes": ["The values leave out spin–orbit coupling.", "The remaining notes are on the crystal's structure and ground state.", "r²SCAN can give a metal moments that are too large, or that the real one lacks, and can choose the wrong order."], "caution": "Some of these results are doubtful; see the notes after them.", "structure": {"cell": {"a": 4.492, "c": 12.543}, "sites": [["Mn", "2a", 0, 0, 0], ["Au", "8g", 0, 0.5, 0.1266], ["Zn", "2b", 0, 0, 0.5], ["Zn", "4e", 0, 0, 0.2493]], "relaxed_in": "r²SCAN", "starting_structure": "a calculated one from the Alexandria database"}, "values": {"log_moment_slope_with_log_volume": null, "hydrostatic_bulk_modulus_GPa": null}, "ground_state": {"method": "r²SCAN", "program": "dft", "energy_above_hull_meV_per_atom": 8, "magnetic_order": "ferromagnetic"}, "notes_on_the_results": {"notes": ["Under pressure the cell's shape doesn't follow smoothly, so the numbers that follow may be far off, and don't count as results. With 2% less and more volume (steps of 0.02 in ln V), and the shape and atoms relaxed, in the same magnetic order, the pressure changes by +2.74 and −2.46 GPa, which is a bulk modulus of 130 GPa. Each 1% of volume changes a by 0.39% and c by 0.21%. The integral of the spin density's size, which is 0.59 μB per atom, changes by −0.68% when squeezed and by +0.64% when stretched, so d ln m/d ln V is 0.33. The net moment changes by −0.027 and +0.026 μB per formula unit."]}, "run_times": {"this_property": ["r²SCAN relaxation in a fixed cell, 7 runs (8 atoms, 800 k-points, spin-polarised): from 14 s (1 step) to 41 s (3 steps) on 16 vCPUs (Intel Xeon), summing to 2.5 min."]}}